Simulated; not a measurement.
{"formula": "Ga3VO7", "space_group": "R3m", "property": "quasiparticle band gap", "method": {"name": "G₀W₀ from r²SCAN with the DFT code's correction for the incomplete basis, without phonons or spin–orbit coupling, but for the values that name the coupling", "program": "The DFT code, with the basis correction from", "known_error": "In our tests on 28 compounds of Ti, V or Cr, G₀W₀ from r²SCAN with the basis correction and the self-energy's diagonal alone missed 9 measured band gaps by 0.3 eV on average (by 6% in the median) and by 0.9 at worst, and was too wide in 7 and too narrow in 2. It lay from 0.27 eV below to 2.61 eV above the 19 measured optical gaps, which excitons can lower, and differed from them by 32% in the median. Spin–orbit coupling was included in 24 of those tests."}, "notes": ["For the gap with spin–orbit coupling, each band edge is moved as the coupling moves it in r²SCAN.", "Excitons absorb light below this gap: by some tens of meV in a covalent semiconductor, by up to several tenths of an eV in an oxide, and by 1 to 4 eV where molecular ions or separate groups, such as NO₂⁻ or VO₄³⁻, hold them.", "Coordinates of k are in the reciprocal axes of the conventional cell."], "values": {"band_gap_eV": 5.57, "gap_type": "indirect, but nearly direct", "valence_top_at": "zone-boundary point k = (0.5, 0, 0.5)", "conduction_bottom_at": "near k = (0, 0.01, 0.53)", "least_direct_gap_eV": 5.6, "least_direct_gap_at": "zone-boundary point k = (0.5, 0, 0.5)", "numerical_error_eV": 0.25, "quasiparticle_weight_at_valence_top": 0.76, "quasiparticle_weight_at_conduction_bottom": 0.74, "gap_between_the_same_states_in_r²SCAN_eV": 3.72, "gap_between_the_same_states_with_bare_exchange_eV": null, "band_gap_with_spin_orbit_eV": 5.57, "least_direct_gap_with_spin_orbit_eV": 5.6}, "structure": {"cell": {"a": 8.074, "c": 6.941}, "sites": [["Ga", "9b", 0.1253, 0.8747, 0], ["V", "3a", 0, 0, 0.594], ["O", "3a", 0, 0, 0.8521], ["O", "9b", 0.2031, 0.7969, 0.774], ["O", "9b", 0.2201, 0.7799, 0.1869]], "relaxed_in": "r²SCAN", "starting_structure": "a calculated one, made by putting other elements into a structure from the Materials Project or the Crystallography Open Database and relaxing it with the learned potential PET-OMat"}, "ground_state": {"method": "r²SCAN", "program": "dft", "energy_above_hull_meV_per_atom": 22, "band_gap_eV": 3.72, "magnetic_order": "none"}, "notes_on_the_results": {"notes": ["Other k-points, in another valley or along a flat band, lie so near an edge in energy that whether the gap is direct is too close to tell. Taken at face value, the valence band is 0.04 eV lower at a point near k = (0.14, 0, 0.57) than at the zone-boundary point k = (0.5, 0, 0.5), and the conduction band is 0.02 eV higher at the zone-boundary point k = (0.5, 0, 0.5) than at a point near k = (0, 0.01, 0.53).", "On 54 k-points, with the screening and the empty bands cut off at 100 eV, G₀W₀'s gap is an unconverged 5.89 eV between the final edge states. Extrapolating the mesh, from 32 and 54 points, changes that by −0.01 eV. The DFT code's own correction for the incomplete basis, taken from two further runs on that finer mesh, one without it and one with it and with the program's own choice of bands and screening cutoff, changes it by −0.31 eV. An edge lies between the mesh's points, where the correction is interpolated. The numerical error is about ±0.25 eV, mostly from the basis. The basis's share of that error isn't measured for this crystal, but is taken as 40% of the correction, and at least 0.25 eV.", "An edge lies at a k-point that only the coarser mesh has, so the gap with bare exchange isn't given.", "The compact d levels of V converge very slowly with the basis in GW, so where they form a band edge, the gap rests on the DFT code's correction for that basis, and may be off by a few tenths of an eV. Its accuracy isn't established for V, where the error may be larger.", "Spin–orbit coupling changes r²SCAN's gap by under 0.02 eV.", "As is usual, this G₀W₀ takes only the self-energy's diagonal, and linearises the quasiparticle equation. The weights Z are from the runs without the basis correction.", "The DFT code gives the quasiparticle levels and their correction for the basis, and our own scripts extrapolate them in k-points and interpolate them onto a denser mesh of k-points."]}, "run_times": {"this_property": ["G₀W₀@r²SCAN quasiparticle energies with their ground state, 2 runs (11 atoms, 344 bands, 100 eV screening cutoff): 26 s (32 k-points) and 47 s (54 k-points) on 4 vCPUs (Intel Xeon).", "r²SCAN single point with band energies, 2 runs (11 atoms, 100 k-points): 9 s (bands at 2 k-points) and 10 s (bands at 13 k-points) on 4 vCPUs (Intel Xeon).", "G₀W₀@r²SCAN quasiparticle energies without the basis correction, with their ground state (11 atoms, 54 k-points, 344 bands, 100 eV screening cutoff): 34 s on 4 vCPUs (Intel Xeon).", "G₀W₀@r²SCAN quasiparticle energies with the basis correction, with their ground state (11 atoms, 54 k-points, 243 bands, 100 eV screening cutoff): 39 s on 4 vCPUs (Intel Xeon).", "r²SCAN+SOC single point with band energies (11 atoms, 100 k-points, with a search for the band edges over many further k-points): 30 s on 16 vCPUs (Intel Xeon).", "Together these used 19 vCPU-minutes."]}}